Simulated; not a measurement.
{"material": "amorphous SiO₂/largely crystalline HfO₂ with an oxide layer of 75% La and 25% Mg", "family": "dipole layers between amorphous silica and largely crystalline hafnia", "design": {"dopant": "La", "codopant": "Mg", "share": 25}, "added_cations_1e14_per_cm2": {"La": 5.44, "Mg": 1.81}, "method": "Learned potentials made this structure. NEP89 quenched the two films, and PET-MAD relaxed them, and then, with every mass set to 25 u, melted the middle of the stack at 5000 K, held it at 3200 K for 4.5 ps, cooled it to 1400 K in 9 ps and then to 100 K, and relaxed it. r²SCAN at 500 eV (PAW, Γ point, dipole correction) then relaxed it for up to 12 steps, towards 0.12 eV/Å. Atoms tagged 0 stayed where the potentials put them, and those tagged 2 moved as one body. The undoped stacks' and crystalline oxides' values were calculated beforehand in the DFT code, with the same PAW files. A threshold shift is the vacuum step of a blank, which is the same stack with a layer of HfO₂, less this stack's.", "check_against_measurements": "This method missed its check: for six elements, differences between mean shifts were 0.32 V off, where 0.25 was allowed and predicting no change gives 0.44. That supports a large change's direction, and not its size. The other quantities are unchecked.", "limits": "There is no silicon channel, gate metal or fixed charge, and the layer was put at the interface by hand. The potentials have no explicit long-range electrostatics. PET-MAD's energies favour large dipoles more than r²SCAN's do, so it probably exaggerates differences between layers. The slab's free faces can set its gap. The melt's height is fixed by an assumed volume for each oxide, which the added thickness mostly repeats.", "note": "This is one small glass. Its step scatters from glass to glass by 0.6 to 1.2 V, depending on the layer, so only the mean of many is a prediction. A state's shares are as the DFT code divides it among the atoms, and another division would give other shares.", "zero_of_the_shifts": "The blank only adds HfO₂ to HfO₂, which should shift nothing, yet its vacuum step lies 0.26 ± 0.05 V from that of the stack with no layer, for an unknown cause. So the zero of these shifts is unsure by about that much, and those from the blank were mostly more negative than the measured ones.", "threshold_shift_of_all_cells_V": {"mean": -0.544, "standard_error": 0.069, "cells": 126, "mean_from_the_stack_with_no_layer": -0.279}, "r2SCAN": {"vacuum_step_hafnia_less_silica_eV": -2.095, "slab_gap_eV": 3.404, "highest_filled_state_shares": {"O": 0.92, "Si": 0.0, "Hf": 0.05, "La": 0.02, "Mg": 0.0}, "lowest_empty_state_shares": {"O": 0.4, "Si": 0.0, "Hf": 0.6, "La": 0.0, "Mg": 0.0}, "threshold_shift_V": 1.004, "largest_force_left_eV_per_angstrom": 0.102, "dopants": {"La": {"effective_coordination_number": 5.79, "oxygen_bond_angstrom": 2.445, "share_of_its_oxygens_on_Si": 0.62, "share_of_its_oxygens_on_Hf": 0.54}, "Mg": {"effective_coordination_number": 4.1, "oxygen_bond_angstrom": 1.972, "share_of_its_oxygens_on_Si": 0.22, "share_of_its_oxygens_on_Hf": 1.0}}, "Si_O_Si_bridges": 40, "oxygens_on_one_Si": 16, "O_O_bonds": 0}, "structure_from_the_learned_potentials": {"cell_angstrom": [10.5, 10.5, 29.0], "elements": "O O O Si O O Si Si O O O O O O Si O O Si Si O O O Si O O Si Si Si Si O O O Si Si O O O O O O O O O Si O Si O O O O O O Si Si Si O Si O Si O Si O O Si O Si Si O O O O O O O Hf Hf O O O Hf O O O Hf O Hf Hf O O O O Hf O Hf O O Hf O Hf O Hf O O Hf O Hf O O O O O O Hf O O O O Hf Hf Hf O O O O O Hf O Hf O O O Hf Hf Hf O O Hf O Hf O O O O O La Mg La La La O O O La Mg La O O O O O O O O", "tags": "0101010001001100011110011111000000101000011100110011001110000000111100112121111221111222211111112111122221221222211122112221111212112112212211211111111111111111111", "positions_angstrom": [[1.491, 1.993, 8.706], [10.174, 5.224, 13.918], [9.067, 2.102, 5.2], [6.655, 3.701, 12.359], [9.126, 8.83, 7.358], [2.69, 3.804, 10.476], [10.117, 4.784, 8.082], [3.852, 3.66, 6.369], [1.049, 8.034, 7.425], [5.129, 8.522, 10.062], [8.272, 7.332, 5.358], [5.706, 0.946, 7.927], [7.46, 2.308, 9.412], [0.147, 10.255, 8.684], [5.2, 6.271, 6.984], [8.322, 10.027, 5.163], [3.523, 3.583, 7.929], [0.597, 0.978, 9.631], [3.865, 2.948, 11.294], [8.456, 7.492, 14.057], [6.8, 5.004, 13.325], [2.605, 4.09, 5.457], [10.39, 8.672, 8.36], [9.041, 0.105, 12.521], [2.239, 7.588, 14.837], [8.74, 3.05, 10.085], [6.439, 9.138, 10.815], [0.321, 3.897, 14.599], [1.323, 4.971, 5.831], [8.034, 4.657, 5.554], [4.728, 7.453, 5.978], [4.507, 6.543, 8.431], [7.152, 0.854, 8.678], [3.943, 8.838, 6.274], [2.628, 7.579, 9.965], [4.949, 4.838, 6.279], [0.668, 6.101, 11.368], [9.481, 3.463, 7.378], [6.614, 1.457, 5.481], [8.233, 0.871, 7.459], [0.058, 4.29, 5.092], [7.166, 10.129, 9.711], [1.792, 4.282, 15.254], [3.957, 7.915, 9.117], [1.112, 4.947, 7.46], [1.286, 8.006, 5.812], [9.859, 1.907, 10.214], [3.466, 2.266, 12.682], [4.82, 10.1, 5.847], [6.773, 6.34, 7.245], [9.569, 4.45, 9.59], [10.483, 7.956, 9.821], [9.26, 3.594, 5.761], [5.319, 1.043, 6.337], [2.855, 2.787, 9.165], [4.235, 4.089, 16.122], [2.694, 3.976, 16.577], [9.29, 6.03, 7.442], [9.034, 8.709, 5.733], [0.013, 8.662, 5.084], [8.076, 6.075, 6.361], [2.578, 8.879, 5.424], [1.52, 6.485, 5.335], [8.101, 0.973, 5.836], [3.995, 1.904, 9.997], [1.254, 7.45, 10.804], [2.688, 8.134, 13.352], [1.519, 8.366, 12.2], [3.565, 8.89, 7.853], [4.25, 2.17, 5.941], [6.741, 2.311, 13.142], [7.551, 8.111, 11.45], [6.874, 5.225, 23.21], [0.35, 1.658, 21.257], [4.162, 5.462, 23.31], [3.71, 8.696, 19.399], [6.079, 9.918, 12.21], [6.271, 2.167, 15.874], [0.259, 2.544, 13.735], [4.278, 1.559, 23.349], [8.186, 0.11, 23.352], [9.618, 10.119, 14.865], [4.753, 7.815, 16.081], [1.019, 6.869, 18.321], [10.259, 7.635, 16.937], [6.943, 7.152, 22.523], [1.38, 3.418, 21.74], [5.24, 7.175, 23.742], [10.46, 3.342, 23.329], [9.72, 3.649, 15.788], [2.49, 8.315, 17.863], [3.734, 5.236, 19.603], [1.323, 10.297, 16.498], [3.012, 9.121, 15.986], [8.145, 1.128, 20.817], [7.8, 6.929, 18.789], [9.536, 8.933, 23.145], [10.357, 7.107, 19.901], [6.052, 3.632, 17.232], [4.78, 6.953, 19.044], [8.261, 2.082, 18.92], [8.002, 7.91, 23.916], [8.289, 6.035, 21.378], [9.152, 4.962, 22.903], [5.669, 1.809, 21.916], [1.093, 0.776, 18.208], [2.692, 1.969, 22.267], [4.872, 5.249, 21.495], [6.329, 1.716, 18.376], [2.308, 4.875, 22.746], [2.957, 10.351, 23.509], [8.461, 8.866, 21.434], [6.364, 3.731, 21.761], [7.498, 8.9, 17.012], [2.421, 6.849, 20.145], [5.293, 9.43, 18.409], [10.235, 6.622, 23.389], [4.151, 8.789, 22.979], [6.113, 7.484, 17.579], [9.447, 9.516, 16.683], [4.609, 3.51, 23.824], [5.47, 10.37, 23.469], [7.997, 3.149, 22.808], [7.677, 3.745, 20.283], [10.313, 5.223, 18.152], [8.79, 5.388, 19.513], [2.246, 3.921, 20.028], [9.363, 1.654, 22.686], [10.101, 9.906, 18.625], [0.184, 0.204, 23.296], [4.374, 0.117, 16.081], [6.27, 0.267, 16.881], [6.806, 10.469, 21.843], [7.88, 9.31, 13.326], [7.959, 3.925, 17.908], [2.855, 7.202, 23.205], [1.665, 0.073, 21.776], [8.06, 3.782, 11.417], [1.272, 6.68, 21.998], [5.776, 8.623, 21.576], [3.306, 9.252, 21.268], [10.449, 4.876, 21.251], [0.814, 8.649, 22.112], [6.456, 5.708, 16.504], [8.894, 5.914, 15.841], [9.063, 8.505, 19.64], [9.012, 6.138, 12.063], [4.924, 0.855, 13.784], [4.849, 5.98, 14.53], [1.413, 0.456, 10.881], [10.278, 2.248, 18.707], [6.896, 10.343, 14.809], [0.82, 0.404, 12.978], [0.97, 3.746, 18.516], [8.493, 1.808, 14.715], [5.057, 4.044, 18.902], [5.26, 3.804, 11.514], [2.224, 0.106, 19.644], [2.134, 2.654, 17.356], [3.95, 7.266, 12.908], [8.413, 0.864, 17.121], [2.464, 5.23, 17.739], [3.0, 9.701, 13.866]]}, "structure_after_r2SCAN": {"cell_angstrom": [10.5, 10.5, 29.0], "elements": "O O O Si O O Si Si O O O O O O Si O O Si Si O O O Si O O Si Si Si Si O O O Si Si O O O O O O O O O Si O Si O O O O O O Si Si Si O Si O Si O Si O O Si O Si Si O O O O O O O Hf Hf O O O Hf O O O Hf O Hf Hf O O O O Hf O Hf O O Hf O Hf O Hf O O Hf O Hf O O O O O O Hf O O O O Hf Hf Hf O O O O O Hf O Hf O O O Hf Hf Hf O O Hf O Hf O O O O O La Mg La La La O O O La Mg La O O O O O O O O", "tags": "0101010001001100011110011111000000101000011100110011001110000000111100112121111221111222211111112111122221221222211122112221111212112112212211211111111111111111111", "positions_angstrom": [[1.491, 1.993, 8.706], [10.139, 4.98, 13.674], [9.067, 2.102, 5.2], [6.667, 3.575, 12.348], [9.126, 8.83, 7.358], [2.72, 3.774, 10.484], [10.117, 4.784, 8.082], [3.852, 3.66, 6.369], [1.049, 8.034, 7.425], [5.124, 8.504, 10.015], [8.272, 7.332, 5.358], [5.706, 0.946, 7.927], [7.452, 2.297, 9.412], [0.155, 10.243, 8.691], [5.2, 6.271, 6.984], [8.322, 10.027, 5.163], [3.523, 3.583, 7.929], [0.621, 0.962, 9.631], [3.9, 2.912, 11.275], [8.471, 7.263, 13.852], [6.802, 4.814, 13.391], [2.605, 4.09, 5.457], [10.39, 8.672, 8.36], [8.96, -0.01, 12.452], [2.162, 7.293, 14.673], [8.748, 3.003, 10.074], [6.459, 9.07, 10.725], [0.237, 3.657, 14.389], [1.323, 4.971, 5.831], [8.034, 4.657, 5.554], [4.728, 7.453, 5.978], [4.507, 6.543, 8.431], [7.152, 0.854, 8.678], [3.943, 8.838, 6.274], [2.613, 7.581, 9.913], [4.949, 4.838, 6.279], [0.717, 5.912, 11.121], [9.481, 3.463, 7.378], [6.614, 1.457, 5.481], [8.233, 0.871, 7.459], [0.058, 4.29, 5.092], [7.183, 10.104, 9.674], [1.705, 4.001, 15.064], [3.949, 7.907, 9.091], [1.112, 4.947, 7.46], [1.286, 8.006, 5.812], [9.872, 1.875, 10.206], [3.544, 2.257, 12.686], [4.82, 10.1, 5.847], [6.773, 6.34, 7.245], [9.523, 4.426, 9.58], [10.441, 7.904, 9.792], [9.26, 3.594, 5.761], [5.319, 1.043, 6.337], [2.864, 2.774, 9.163], [4.128, 3.681, 15.933], [2.583, 3.592, 16.372], [9.29, 6.03, 7.442], [9.034, 8.709, 5.733], [0.013, 8.662, 5.084], [8.076, 6.075, 6.361], [2.578, 8.879, 5.424], [1.52, 6.485, 5.335], [8.101, 0.973, 5.836], [4.005, 1.872, 9.975], [1.237, 7.329, 10.688], [2.622, 7.89, 13.218], [1.404, 8.17, 12.132], [3.565, 8.89, 7.853], [4.25, 2.17, 5.941], [6.7, 2.138, 13.034], [7.568, 8.004, 11.291], [6.738, 4.752, 22.999], [0.207, 1.186, 21.047], [4.026, 4.989, 23.099], [3.605, 8.228, 19.218], [6.078, 9.773, 12.143], [6.176, 1.796, 15.723], [0.194, 2.273, 13.584], [4.142, 1.086, 23.138], [8.05, -0.362, 23.141], [9.539, 9.782, 14.705], [4.659, 7.45, 15.91], [0.886, 6.456, 18.124], [10.13, 7.245, 16.761], [6.807, 6.68, 22.312], [1.244, 2.945, 21.529], [5.104, 6.702, 23.532], [10.323, 2.87, 23.118], [9.6, 3.431, 15.553], [2.387, 7.896, 17.685], [3.606, 4.779, 19.406], [1.217, 9.91, 16.348], [2.943, 8.78, 15.856], [8.016, 0.654, 20.619], [7.684, 6.495, 18.598], [9.4, 8.46, 22.934], [10.245, 6.685, 19.714], [5.934, 3.26, 17.055], [4.656, 6.491, 18.842], [8.138, 1.655, 18.742], [7.866, 7.438, 23.705], [8.153, 5.562, 21.168], [9.016, 4.489, 22.692], [5.533, 1.336, 21.705], [0.966, 0.377, 18.059], [2.556, 1.496, 22.056], [4.736, 4.776, 21.284], [6.228, 1.282, 18.21], [2.172, 4.402, 22.536], [2.82, 9.878, 23.298], [8.325, 8.393, 21.223], [6.228, 3.258, 21.55], [7.406, 8.478, 16.832], [2.299, 6.385, 19.958], [5.193, 8.981, 18.254], [10.099, 6.149, 23.178], [4.015, 8.316, 22.768], [6.005, 7.074, 17.42], [9.351, 9.132, 16.503], [4.473, 3.037, 23.613], [5.334, 9.897, 23.258], [7.861, 2.676, 22.597], [7.563, 3.284, 20.105], [10.208, 4.815, 17.961], [8.671, 4.938, 19.29], [2.114, 3.459, 19.824], [9.227, 1.181, 22.475], [9.986, 9.507, 18.462], [0.048, -0.268, 23.086], [4.289, -0.223, 15.962], [6.178, -0.147, 16.724], [6.67, 9.996, 21.632], [7.865, 9.095, 13.21], [7.841, 3.509, 17.743], [2.719, 6.73, 22.994], [1.529, -0.4, 21.565], [8.069, 3.704, 11.421], [1.135, 6.207, 21.787], [5.64, 8.15, 21.365], [3.165, 8.786, 21.07], [10.315, 4.411, 21.04], [0.677, 8.176, 21.901], [6.304, 5.311, 16.36], [8.705, 5.621, 15.544], [8.932, 8.061, 19.416], [9.06, 6.015, 11.838], [4.87, 0.646, 13.695], [4.676, 5.647, 14.342], [1.455, 0.414, 10.859], [10.159, 1.861, 18.532], [6.816, 10.018, 14.697], [0.757, 0.14, 12.914], [0.854, 3.337, 18.296], [8.422, 1.526, 14.604], [4.946, 3.583, 18.745], [5.295, 3.786, 11.479], [2.111, -0.31, 19.464], [2.001, 2.258, 17.104], [3.858, 7.015, 12.728], [8.33, 0.466, 16.95], [2.368, 4.816, 17.551], [2.952, 9.436, 13.753]]}, "run_times": ["melt and quench of 2 cells with the learned potential PET-MAD, 64 runs (163 atoms): 2,056 to 5,463 s each on 4 vCPUs (AMD EPYC, Intel Xeon).", "r²SCAN relaxation, 126 runs (163 atoms): 130 to 1,142 s each on 16 vCPUs (AMD EPYC, Intel Xeon).", "HSE06 single point, 4 runs (163 atoms): 418 to 1,018 s each on 16 vCPUs (AMD EPYC, Intel Xeon)."]}